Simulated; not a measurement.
{"formula": "Sc2Pd3Cu", "space_group": "P-3m1", "property": "lattice thermal conductivity", "of": {"temperature_K": 300}, "method": {"name": "the phonons' Boltzmann equation by relaxation times, with three-phonon and isotope scattering but none by electrons, and wave-like tunnelling between branches, on forces from r²SCAN", "program": "The DFT code and phono3py 4.13, with our own scripts for the force constants", "known_error": "In our tests near 300 K, some in PBEsol, crystals that were too anharmonic for this method or had imaginary modes came out at 0.3 to 4 times the measured value."}, "notes": ["The crystal is taken as perfectly ordered, and any mixing of its elements on one kind of site, as in a solid solution, would usually lower the conductivity, and greatly if their masses differ widely.", "As calculated, the crystal has no gap, or one of under 0.1 eV. Heat that electrons carry, which is most of a good metal's, is left out, and so is their scattering of phonons.", "Wavevectors q are in the reciprocal axes of the conventional cell."], "caution": "Some of these results are doubtful; see the notes after them.", "structure": {"cell": {"a": 4.508, "c": 11.02}, "sites": [["Sc", "1a", 0, 0, 0], ["Sc", "1b", 0, 0, 0.5], ["Sc", "2d", "1/3", "2/3", 0.1872], ["Pd", "2c", 0, 0, 0.2532], ["Pd", "2d", "1/3", "2/3", 0.4274], ["Pd", "2d", "1/3", "2/3", 0.918], ["Cu", "2d", "1/3", "2/3", 0.6691]], "relaxed_in": "r²SCAN", "starting_structure": "a calculated one from the Alexandria database"}, "values": {"conductivity_W_per_m_K": null}, "ground_state": {"method": "r²SCAN", "program": "dft", "energy_above_hull_meV_per_atom": 61, "magnetic_order": "none"}, "notes_on_the_results": {"notes": ["The conductivity isn't settled, since the fitted force constants give imaginary phonons, among them one of 24i cm⁻¹ at q = (0, 2/13, 2/5) (in the Brillouin zone of P-3m1), with 72% of its kinetic energy on Pd, 18% on Sc and 10% on Cu, so the crystal may be unstable at 0 K in this method, though the fit's error can be as large in a soft mode.", "With the imaginary modes simply left out, phono3py gives 0.60 W/(m K) at 300 K, as a mean over directions, with principal values from 0.54 to 0.64. That is by relaxation times and tunnelling, and without four-phonon scattering. It may be far off, and counts as no value. In our test in DFT, five real crystals with modes of up to 110i cm⁻¹ came out at 0.3 to 1.9 times their measured conductivities.", "Its harmonic spectrum, by frozen waves, leaves it unsettled whether any mode is imaginary. The lowest came out at 8i cm⁻¹ at q = (0, 0, 1/3)."]}, "run_times": {"this_property": ["Drawing of randomly displaced supercells: 1 s on 4 vCPUs (AMD EPYC).", "r²SCAN single point, 94 runs: from 28 s (36 atoms, 24 k-points) to 8.0 min (60 atoms, 64 k-points) on 16 vCPUs, summing to 3.4 h.", "phono3py, harmonic phonons, after a fit of force constants to given forces (12 atoms, 845 q-points): 29 s on 16 vCPUs (AMD EPYC).", "phono3py, phonon Boltzmann transport by relaxation times with three-phonon scattering, after a fit of force constants to given forces (12 atoms, 845 q-points): 2.4 min on 16 vCPUs (AMD EPYC).", "Together these used 56 vCPU-hours."]}}